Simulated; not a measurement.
{"reaction": "GaEt → GaH + C2H4", "what": "β-Hydride elimination from Et in ethylgallium, in the gas", "ligands": {"Et": "ethyl"}, "about": "Each species is calculated as one uncharged molecule in vacuum, in its lowest form found, whatever its form in a real solid, liquid or vapour. Molecules are chosen to fill series, and some have never been made.", "series": ["β-Hydride elimination from Et in MEt, in the gas", "β-Hydride elimination from X in GaX, in the gas"], "method": {"program": "The DFT code, in Gaussian basis sets, with all electrons and scalar relativity (X2C).", "structures": "Shapes, conformers and spins were searched with the learned potential OrbMol-v2. The lowest few of each spin were then relaxed in PBE0-D3(BJ), which also gave the harmonic vibrations. That used x2c-TZVPPall on C and H, and the energies' basis on other atoms.", "energies": "Single points on those structures, each with a search for lower electronic states, in x2c-TZVPPall (quadruple zeta from K on) with added diffuse functions, and with no counterpoise correction. Open shells are unrestricted, and so is a singlet where that lowers it. Each species has the spin that is lowest in ωB97M-V, which is the main method. ωB97M(2) is a double hybrid.", "CCSD(T)": "On restricted Hartree–Fock orbitals, in x2c-TZVPPall, plus MP2's change on going to x2c-QZVPPall with added diffuse functions. Hf to Hg instead have cc-pwCVTZ-PP and cc-pwCVQZ-PP, with core potentials. The valence is correlated, with any shells just under it, and the rest is frozen. It isn't extrapolated to a complete basis.", "thermal_terms": "An ideal gas at 1 bar, of rigid rotors with PBE0-D3(BJ)'s unscaled harmonic vibrations. The entropy of modes under about 100 cm⁻¹ is damped by Grimme's formula. Only one conformer counts, so entropies and free energies of floppy molecules are rough. All the methods share these terms, and the spin–orbit shift.", "charges_and_bond_orders": "Intrinsic charges and spin populations come from the DFT code's own form of intrinsic atomic orbitals, and bond orders are Wiberg–Mayer indices in similar orbitals.", "spin_orbit_coupling": "Only degenerate radicals' first-order lowering is counted, from their PBE0 orbitals, or for a free atom from the DFT code's built-in PBE atom."}, "check_against_measurements": "This kind of step is unchecked, as the check had no such case. On 16 measured enthalpies of reductive elimination (of H2, CH4, SiH4 or a halogen, mostly from groups 13 and 14), ωB97M-V is off by a mean of 11 kJ/mol (3.7%), and passes the marks that were set beforehand.", "check_of_the_search": "Of 139 random reactions that were searched again, with 2.5 times the effort and other random starts, 0 of 263 species and 2 of 32 saddles came out over 4 kJ/mol lower. The largest fall in a barrier was 41 kJ/mol (13%). The reaction enthalpies moved by a mean of 0.1 kJ/mol (0.04%). That leaves out 1 whose repeat hadn't ended.", "products_less_reactants": {"enthalpy_at_298_K_kJ_per_mol": {"ωB97M-V": 112.7, "PBE0-D3(BJ)": 129.3, "r²SCAN-D4": 122.3, "ωB97M(2)": 116.5, "CCSD(T)": 112.9}, "agreement": "The 5 values agree on its sign. They span 17 kJ/mol, or 15% of ωB97M-V's.", "its_parts_kJ_per_mol": {"ωB97M-V electronic energy": 129.9, "spin–orbit shift": 0.0, "PBE0-D3(BJ) zero-point energy": -21.1, "heating to 298 K": 4.0}, "PBE0-D3(BJ)_entropy_at_298_K_J_per_mol_K": 120, "ωB97M-V_Gibbs_energy_at_1_bar_kJ_per_mol": {"298 K": 77, "500 K": 52, "700 K": 28}, "D3(BJ)_dispersion's_part_of_PBE0's_value_kJ_per_mol": 6.6}, "barrier": {"path": "One step, in the reactant's spin, in which a hydrogen moves from the ligand's β carbon to the centre, through a four-membered ring. No other mechanism was searched, and one may be faster.", "search": "It's the lowest found in 16 tries with the learned potential OrbMol-v2, refined in PBE0-D3(BJ). It was followed downhill to both sides in PBE0-D3(BJ) too.", "check_against_measurements": "A check on 9 measured activation energies (of β-hydride elimination from alkyls of B, Al and Ga, and of the decay of SiH4, Si2H6 and GeH4) missed its marks, as only 5 gave a saddle in PBE0. With ωB97M-V added for such saddles, 9 of the same cases give one, and ωB97M-V is off by a mean of 10 kJ/mol (6.3%), and most on Si2H6, whose saddle lies under its products. Its changes between like molecules are 83% off, and too few are clear for a verdict.", "notes": ["In enthalpy the saddle lies below the separate products, so parting those takes more than this barrier."], "from_the_separate_reactants_to_the_saddle_without_tunnelling": {"enthalpy_at_298_K_kJ_per_mol": {"ωB97M-V": 98.4, "PBE0-D3(BJ)": 90.5, "r²SCAN-D4": 74.3, "ωB97M(2)": 98.9, "CCSD(T)": 96.2}, "agreement": "The 5 values agree on its sign. They span 25 kJ/mol, or 25% of ωB97M-V's.", "its_parts_kJ_per_mol": {"ωB97M-V electronic energy": 113.5, "spin–orbit shift": 0.0, "PBE0-D3(BJ) zero-point energy": -13.5, "heating to 298 K": -1.6}, "PBE0-D3(BJ)_entropy_at_298_K_J_per_mol_K": -14, "ωB97M-V_Gibbs_energy_at_1_bar_kJ_per_mol": {"298 K": 102, "500 K": 105, "700 K": 107}, "D3(BJ)_dispersion's_part_of_PBE0's_value_kJ_per_mol": 0.8}, "saddle_in_PBE0-D3(BJ)": {"imaginary_wavenumber_cm⁻¹": 510, "breaking": [{"bond": "C–H", "length_Å": 1.88, "order": 0.19}, {"bond": "Ga–C", "length_Å": 2.26, "order": 0.5}], "forming": [{"bond": "Ga–H", "length_Å": 1.699, "order": 0.7}], "moving_hydrogen's_intrinsic_charge_e": -0.13, "centre's_intrinsic_charge_e": 0.21, "atoms_Å": "Ga 0.000 0.000 0.000; C 0.060 1.906 -1.582; C 1.285 1.318 -1.312; H -1.250 0.987 -0.594; H -0.250 2.812 -1.078; H -0.495 1.659 -2.477; H 1.973 1.775 -0.611; H 1.727 0.620 -2.012"}}, "rates": {"method": "Transition-state theory for this one path, with no tunnelling or recrossing. It's capped where the step or its reverse would outrun the collisions of hard spheres 5 Å across. It's the forward rate alone, in the high-pressure limit, so a small molecule at a reactor's pressure can be far slower, and a surface far faster. The rates aren't checked against measurements, and an error of 10 kJ/mol changes one 8-fold at 300 °C. The methods share their entropies, whose error can be tenfold too, and isn't in the spread.", "200 °C": {"log10_of_the_rate_per_s": {"ωB97M-V": 1.4, "PBE0-D3(BJ)": 2.0, "r²SCAN-D4": 2.7, "ωB97M(2)": 1.4, "CCSD(T)": 1.7}, "spread_across_methods_in_powers_of_ten": 1.3, "in_ωB97M-V": {"set_by": "the saddle", "ΔH_kJ_per_mol": 98, "log10_of_the_prefactor_of_exp(−ΔH/RT)_per_s": 12.3}}, "300 °C": {"log10_of_the_rate_per_s": {"ωB97M-V": 3.4, "PBE0-D3(BJ)": 4.2, "r²SCAN-D4": 5.1, "ωB97M(2)": 3.4, "CCSD(T)": 3.6}, "spread_across_methods_in_powers_of_ten": 1.7, "in_ωB97M-V": {"set_by": "the saddle", "ΔH_kJ_per_mol": 98, "log10_of_the_prefactor_of_exp(−ΔH/RT)_per_s": 12.4}}, "400 °C": {"log10_of_the_rate_per_s": {"ωB97M-V": 4.9, "PBE0-D3(BJ)": 5.5, "r²SCAN-D4": 6.7, "ωB97M(2)": 4.8, "CCSD(T)": 5.0}, "spread_across_methods_in_powers_of_ten": 1.9, "in_ωB97M-V": {"set_by": "the saddle", "ΔH_kJ_per_mol": 98, "log10_of_the_prefactor_of_exp(−ΔH/RT)_per_s": 12.5}}}, "species": [{"species": "GaEt", "name": "ethylgallium", "formula": "C2H5Ga", "spin": "singlet", "spins_tried": ["singlet", "triplet"], "starts_relaxed": {"by the learned potential": 22, "by DFT, until clearly higher": 6}, "in_PBE0-D3(BJ)": {"bonds_to_the_centre": [{"ligand": "Et", "count": 1, "distances_Å": {"Ga–C": 2.038}, "bond_order": 0.89, "relaxed_force_constant_N_per_m": 165, "ligand's_intrinsic_charge_e": -0.36}], "centre's_charge_e": {"intrinsic": 0.36, "Bader": 0.51}, "dipole_moment_D": 0.55, "highest_filled_level_eV": -5.45, "orbital_gap_eV": 4.08, "zero_point_energy_kJ_per_mol": 164.7, "entropy_at_298_K_J_per_mol_K": 299, "strongest_harmonic_infrared_bands_[cm⁻¹,km/mol]": [[457, 68], [3005, 43], [3020, 49], [3078, 30], [3086, 53]], "atoms_Å": "Ga 0.000 0.000 0.000; C -0.990 1.605 -2.299; C 0.263 0.869 -1.824; H -1.848 0.932 -2.386; H -1.282 2.399 -1.605; H -0.861 2.076 -3.277; H 1.116 1.557 -1.765; H 0.551 0.092 -2.545"}}, {"species": "GaH", "name": "gallium monohydride", "formula": "HGa", "spin": "singlet", "spins_tried": ["singlet", "triplet"], "starts_relaxed": {"by the learned potential": 14, "by DFT, until clearly higher": 2}, "in_PBE0-D3(BJ)": {"bonds_to_the_centre": [{"ligand": "H", "count": 1, "distances_Å": {"Ga–H": 1.674}, "bond_order": 0.96, "relaxed_force_constant_N_per_m": 145, "ligand's_intrinsic_charge_e": -0.2}], "centre's_charge_e": {"intrinsic": 0.2, "Bader": 0.51}, "dipole_moment_D": 0.47, "highest_filled_level_eV": -5.97, "orbital_gap_eV": 4.27, "zero_point_energy_kJ_per_mol": 9.4, "entropy_at_298_K_J_per_mol_K": 200, "strongest_harmonic_infrared_bands_[cm⁻¹,km/mol]": [[1572, 852]], "atoms_Å": "Ga 0.000 0.000 0.000; H -1.279 0.527 0.943"}}, {"species": "C2H4", "name": "ethylene", "formula": "C2H4", "smiles": "C=C", "spin": "singlet"}], "run_times": ["search over shapes, conformers and spins, with the learned potential OrbMol-v2, 3 runs (2 to 8 atoms): 13 to 14 s each on 4 vCPUs (AMD EPYC).", "PBE0-D3(BJ) relaxations and vibrations, in the DFT code, 3 runs (2 to 8 atoms): 10 to 236 s each on 4 vCPUs (AMD EPYC).", "single points in four functionals, with PBE0's charges and bond orders, in the DFT code, 4 runs (2 to 8 atoms): 17 to 84 s each on 4 vCPUs (AMD EPYC).", "CCSD(T) in a triple-zeta basis, and MP2 in a quadruple-zeta one, in the DFT code, 2 runs (8 atoms): 18 to 19 s each on 8 vCPUs (AMD EPYC).", "CCSD(T) in a triple-zeta basis, and MP2 in a quadruple-zeta one, in the DFT code, 2 runs (2 to 6 atoms): 5 s each on 4 vCPUs (AMD EPYC).", "search for the saddle point, with the learned potential OrbMol-v2 (8 atoms): 71 s on 4 vCPUs (AMD EPYC).", "PBE0-D3(BJ) saddle search and vibrations, in the DFT code (8 atoms): 105 s on 4 vCPUs (AMD EPYC)."]}